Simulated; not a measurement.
{"formula": "BaRh2Zn3", "space_group": "P6/mmm", "property": "orbital make-up of the electronic states", "method": {"name": "r²SCAN, with Löwdin's projections of the states", "program": "our DFT code", "known_error": "In our tests on 61 crystals, our DFT code and VASP agreed within 0.05 eV on a centre and 1 point on a share nine times in ten, but another choice of orbitals often changes a share by 10 to 60% of itself, and typically moves a centre by 0.1 eV, or by 0.3 for an early metal's d and 0.7 for a metal's p."}, "notes": ["Our DFT code projects the states on free atoms' orbitals, made orthogonal by Löwdin's method, and our own script averages over energy, so counts and shares are approximate.", "A shell's centre is the mean energy of the middle 80% of its filled states, over all its element's atoms, and its marks are the means around their 10% and 90% points. Its count includes its share of the bonds, so a formally empty shell has one too.", "In our tests against measurement (in arXiv:1505.05245 and arXiv:2007.11150), r²SCAN put the d states of Zn and Cd 1.6 to 3.2 eV too high.", "Energies are from the Fermi level, and states are counted down to −12 eV, or −17 for Ba 5p and Zn 3d. A shell may have gaps between its marks, so its centre is a mean and needn't be a level. Weight in a distant band can pull a mark far out, and the centre too.", "Densities of states are of both spins, and are converged to about 5%, except beside narrow peaks and in dips. Those at the Fermi level are averaged over about 0.1 eV, so beside a steep edge they take in its tail.", "The rest of the states lies in shells that aren't named, such as most elements' outer s, or in no orbital, as between the atoms. Most metals' empty p shells aren't projected on, so their neighbours' counts and shares take in part of that weight.", "The empty d shell of Ba is projected on for the shares, and not for the counts.", "The d shell of Ba is wide enough to take in part of the neighbours' states, so its weight at the Fermi level can be too high.", "These states are calculated without spin–orbit coupling, which would split Ba 5p."], "caution": "The crystal's structure or ground state is in some doubt; see the notes after the results.", "structure": {"cell": {"a": 5.842, "c": 3.83}, "sites": [["Ba", "1a", 0, 0, 0], ["Rh", "2c", "1/3", "2/3", 0], ["Zn", "3g", 0.5, 0, 0.5]], "relaxed_in": "r²SCAN", "starting_structure": "a calculated one from the Open Quantum Materials Database"}, "values": {"filled_shells": {"Ba 5p": {"electrons_per_atom": 6.0, "centre_eV": -13.61, "lower_mark_eV": -14.2, "upper_mark_eV": -13.1}, "Rh 4d": {"electrons_per_atom": 8.9, "centre_eV": -1.87, "lower_mark_eV": -3.8, "upper_mark_eV": -0.7}, "Zn 3d": {"electrons_per_atom": 10.0, "centre_eV": -7.1, "lower_mark_eV": -7.4, "upper_mark_eV": -6.8}}, "states_at_the_fermi_level_per_eV_per_atom": 0.25, "mean_states_per_eV_per_atom_in_ranges_from_the_fermi_level": {"−1.5 to 0 eV": 0.92, "−0.3 to 0 eV": 0.29, "0 to 0.3 eV": 0.25, "0 to 1.5 eV": 0.48}, "shares_at_the_fermi_level_percent": {"Rh 4d": 39, "Ba 5d": 21, "Zn 3d": 1, "the rest": 38}, "states_at_the_fermi_level_per_eV_per_atom_of_its_element": {"Ba 5d": 0.32, "Rh 4d": 0.29, "Zn 3d": 0.007}}, "ground_state": {"method": "r²SCAN", "program": "our DFT code", "energy_above_hull_meV_per_atom": 40, "magnetic_order": "none"}, "notes_on_the_results": {"notes": ["Within 1.5 eV of the Fermi level the density of states, per eV and atom and averaged over about 0.1 eV, is highest (1.60) at −1.15 eV. It stays above half of that from −1.68 to −0.48 eV, which reaches beyond those 1.5 eV. Within 1.5 eV of the Fermi level it is lowest (0.20) at +0.05 eV.", "The remaining notes are on the crystal's structure and ground state.", "The crystal lies 40 meV per atom above another structure of this formula, one from OQMD in space group Cmcm."]}, "run_times": {"this_property": ["Our DFT code, r²SCAN single point with density of states, 2 runs (6 atoms, 441 k-points, 2,873-point k-mesh for the density of states): 20 to 53 s each on 4 vCPUs.", "Of these, the runs added for the analysis of the shells (methods run: r²SCAN) used 3.5 vCPU-minutes.", "Of these, the runs added for the analysis of the Fermi level (methods run: r²SCAN) used 80 vCPU-seconds.", "A calculation may also rest on runs that weren't added for it."]}}